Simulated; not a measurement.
{"formula": "La2Si2O7", "space_group": "P-1", "property": "lattice thermal conductivity", "of": {"temperature_K": 600}, "method": {"name": "the phonons' Boltzmann equation with three-phonon, four-phonon and isotope scattering, and wave-like tunnelling between branches, on forces from r²SCAN", "program": "The DFT code, phono3py 4.13 and FourPhonon 1.3, with our own scripts for the force constants", "known_error": "In our test of r²SCAN near 300 K on 7 crystals with such strongly damped phonons, it was typically a factor of 1.4 from the measured value, and mostly too low."}, "notes": ["The conductivity is a mean over directions, for the perfect lattice as it is at 0 K, whether or not that survives to this temperature.", "The force constants were fitted to the forces in 142 randomly displaced supercells, with Born charges found by perturbation theory with r²SCAN.", "The strongest bonds set the cubic forces' share, which says little of a loosely held atom.", "The carriers' medians are weighted by the heat that each mode carries, and that of the free path needn't be the product of the other two. These medians follow whichever modes still carry the heat, so more scattering can raise them.", "Branches are counted from the lowest at each wavevector.", "The phonons' mesh has 105 wavevectors, and a listed mode's share of the heat is that of all its equivalent wavevectors together. The modes nearest Γ also stand for the longer waves that the mesh misses, so their shares, and those of the lowest frequencies, depend on the mesh.", "Tunnelling between branches is in the conductivity, and is left out of the shares of the heat and of the medians. Tunnelling isn't calculated again for any figure in grains, with one isotope or without four-phonon scattering.", "The grains' walls are taken to scatter every phonon.", "Wavevectors q are in the reciprocal axes of the conventional cell.", "The remaining notes are on the crystal's structure and ground state.", "The gap in r²SCAN is typically 20 to 30% too narrow, by our tests."], "caution": "Some of these results are doubtful; see the notes after them.", "structure": {"cell": {"a": 6.82, "b": 6.875, "c": 12.517, "alpha": 82.84, "beta": 88.3, "gamma": 88.88}, "sites": [["La", "2i", 0.0809, 0.3337, 0.1558], ["La", "2i", 0.2377, 0.7152, 0.3517], ["La", "2i", 0.3226, 0.2631, 0.8615], ["La", "2i", 0.3692, 0.8671, 0.6394], ["Si", "2i", 0.1625, 0.8141, 0.0885], ["Si", "2i", 0.1634, 0.1942, 0.4118], ["Si", "2i", 0.2268, 0.3956, 0.6068], ["Si", "2i", 0.4302, 0.7844, 0.8962], ["O", "2i", 0.0037, 0.3266, 0.9517], ["O", "2i", 0.0182, 0.8663, 0.6546], ["O", "2i", 0.0608, 0.9817, 0.1499], ["O", "2i", 0.0766, 0.4155, 0.7086], ["O", "2i", 0.0926, 0.2832, 0.5242], ["O", "2i", 0.2937, 0.6384, 0.8385], ["O", "2i", 0.2974, 0.3521, 0.3363], ["O", "2i", 0.2995, 0.9035, 0.9827], ["O", "2i", 0.3035, 0.5971, 0.5423], ["O", "2i", 0.3085, 0.67, 0.1655], ["O", "2i", 0.3072, 0.0053, 0.447], ["O", "2i", 0.3804, 0.3151, 0.045], ["O", "2i", 0.4026, 0.2505, 0.6531], ["O", "2i", 0.4886, 0.9621, 0.8039]], "relaxed_in": "r²SCAN", "starting_structure": "a measured one from the Crystallography Open Database"}, "values": {"conductivity_W_per_m_K": 1.5, "conductivity_by_axis_W_per_m_K": {"a": 1.6, "b": 1.4, "c": 1.5}, "principal_conductivities_W_per_m_K": [1.2, 1.5, 1.6], "isotopically_pure_conductivity_W_per_m_K": 1.5, "conductivity_in_100_nm_grains_W_per_m_K": 1.3, "lattice_thermal_diffusivity_mm2_per_s": 0.53, "isochoric_heat_capacity_MJ_per_m3_K": 2.78, "heat_carriers": {"median_free_path_nm": 9.9, "median_speed_km_per_s": 2.6, "median_lifetime_ps": 3.0, "percent_of_heat_capacity_that_carries_half_the_heat": 0.49}, "frequency_below_which_heat_is_carried_cm-1": {"50%": 51, "90%": 245}, "percent_of_heat_by_frequency_cm-1": {"0 to 50": 49, "50 to 100": 31, "100 to 150": 7, "150 to 200": 2, "200 to 250": 1, "250 to 300": 1, "300 to 350": 1, "350 to 400": 1, "400 to 450": 1, "450 to 500": 1, "over 500": 4}, "percent_of_heat_by_branch": {"1": 28, "2": 24, "3": 12, "4": 3, "5": 5, "6": 2, "7 to 132": 26}, "modes_that_carry_the_most_heat": [{"branch": 3, "at": "q = (1/7, 0, 0)", "equivalent_wavevectors": 2, "frequency_cm-1": 42, "speed_km_per_s": 5.6, "lifetime_ps": 6.9, "percent_of_heat": 4.7}, {"branch": 1, "at": "q = (1/7, 0, 0)", "equivalent_wavevectors": 2, "frequency_cm-1": 15, "speed_km_per_s": 2.3, "lifetime_ps": 33, "percent_of_heat": 4.0}, {"branch": 2, "at": "q = (1/7, 0, 0)", "equivalent_wavevectors": 2, "frequency_cm-1": 19, "speed_km_per_s": 2.8, "lifetime_ps": 19, "percent_of_heat": 3.3}, {"branch": 2, "at": "q = (0, 0, 1/3)", "equivalent_wavevectors": 2, "frequency_cm-1": 26, "speed_km_per_s": 2.8, "lifetime_ps": 11, "percent_of_heat": 2.9}, {"branch": 1, "at": "q = (0, 0, 1/3)", "equivalent_wavevectors": 2, "frequency_cm-1": 24, "speed_km_per_s": 2.8, "lifetime_ps": 11, "percent_of_heat": 2.9}, {"branch": 1, "at": "q = (0, 1/5, 0)", "equivalent_wavevectors": 2, "frequency_cm-1": 22, "speed_km_per_s": 2.3, "lifetime_ps": 13, "percent_of_heat": 2.4}, {"branch": 2, "at": "q = (0, 1/5, 0)", "equivalent_wavevectors": 2, "frequency_cm-1": 28, "speed_km_per_s": 2.8, "lifetime_ps": 8.5, "percent_of_heat": 2.3}, {"branch": 3, "at": "q = (0, 1/5, 0)", "equivalent_wavevectors": 2, "frequency_cm-1": 52, "speed_km_per_s": 4.3, "lifetime_ps": 3.2, "percent_of_heat": 2.1}], "heat_capacity_weighted_anharmonic_linewidth_percent_of_frequency": 4.3, "cubic_forces_at_classical_thermal_displacements_percent_of_harmonic": 19, "four_phonon_percent_of_heat_carrying_phonons_scattering": 14, "tunnelling_percent_of_conductivity": 43}, "ground_state": {"method": "r²SCAN", "program": "dft", "energy_above_hull_meV_per_atom": 0, "magnetic_order": "none"}, "notes_on_the_results": {"notes": ["The direction of the lowest principal value lies 34° from the normal to a and c.", "The conductivity would be 10% higher without four-phonon scattering, and unchanged in the relaxation-time approximation.", "Our own correction for the longest sound waves, which phono3py's mesh samples poorly, gives 11% of the conductivity.", "At 600 K its phonons are strongly damped. Heat then also shifts their frequencies, which is left out, and can change the value by a third or more.", "A separate calculation of its harmonic spectrum, by frozen waves, found no imaginary mode at its own wavevectors."]}, "run_times": {"this_property": ["Drawing of randomly displaced supercells: 12 s on 4 vCPUs (AMD EPYC).", "r²SCAN single point, 146 runs: from 12 s (132 atoms, 2 k-points) to 1.8 min (220 atoms, 6 k-points) on 16 vCPUs (AMD EPYC), summing to 65 min.", "r²SCAN DFPT permittivity and Born charges with their ground state (44 atoms, 16 k-points, 16-point k-mesh for the density and further k-points of its own for the field's response): 4 s on one H100 GPU.", "phono3py and FourPhonon, phonon Boltzmann transport with three-phonon scattering and randomly sampled four-phonon processes, after a fit of force constants to given forces (44 atoms, 105 three-phonon q-points): 75 min on 16 vCPUs (Intel Xeon).", "Together these used 37 vCPU-hours and 4 s of an H100."]}}